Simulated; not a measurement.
{"material": "AgMg(110) on TaN-ended Ta₂N(−12−11) (ε-Fe₂N structure)", "family": "metal films on conducting carbides and nitrides", "design": {"metal": "AgMg(110)", "substrate": "Ta2N(-12-11):TaN"}, "interface": "AgMg(110) on TaN-ended Ta₂N(−12−11) (ε-Fe₂N structure)", "metal_structure": "caesium chloride", "model": "A clean film on a clean face, at 0 K. It is strained to a common cell with at least six of its atoms to a layer, and never to a smaller one or a multiple of that, even where the two lattices match, so it usually meets the face at many different sites. The work of adhesion is the work to part them, or twice the metal's surface energy if that is less. The contact angle follows from it by the Young–Dupré equation.", "method": "r²SCAN+rVV10 with PAW at 450 eV, in the DFT code. The learned potential PET-MAD searched for the face's reconstruction and the film's placing, and DFT relaxed the lowest that it found, with the ceramic's lower half held and the film's outer layers rigid. There is no dipole correction. Each material's crystal and surface energy, and an insulator's band edges, were calculated once beforehand, and aren't among this design's timed runs.", "check_against_measurements": {"summary": "The work of adhesion was compared with published wetting, mostly read at second hand (Samsonov 1980, Xiao 1996, Nicholas 1998, Frage 2002, and others). Nearly all is of liquid drops, whose works were divided by 0.78, the median ratio of the liquids' measured tensions to the calculated surface energies. Only six pairs on these crystals were scored, too few for a verdict. Changes between Ag, Cu, Co and Ni on TiN were 0.89 J/m² off, against 1.68 for predicting none. The one change of substrate was 2.7 J/m² off, against a single doubtful angle for Co on ZrN, so the least change is supported only for a change of metal. On TiN and TiC, Ag, Cu, Co and Sn came out 0.5 to 1.2 J/m² too high. Pairs that reacted in the laboratory or were disputed were left out, though some are allowed here, such as Co on TiC. The angle was not scored, and the height is unchecked. Those six are all on the rock salt structure. Two that were found later, Cu on Mo₂C and Ag on Ti₂SnC, were missed by 0.1 and 0.2 J/m². The second was calculated to wet fully, so its value is just twice silver's surface energy. The other structures are unchecked, as are films of Sb, Bi and compounds.", "properties": {"work of adhesion": {"bar": "missed, with an error in a change of 1.30 J/m² where at most 0.45 was allowed, on 4 independent changes where 8 were needed", "least_change_taken_as_resolved": "1.5 J/m²"}}}, "warnings": ["This face's ending names its highest atoms, or an ionic crystal's highest cation, which needn't make up its whole outer plane.", "To fit the cell, the film is strained by over 7% in one direction, far more than a thick film would hold. The work to part is that strained film's, while the metal's surface energy, which sets the contact angle and caps the work of adhesion, is the unstrained one.", "The film is perfectly ordered, and none of its elements is let gather at a face. Its contact angle is only formal."], "work_of_adhesion_J_per_m2": 2.18, "work_to_part_J_per_m2": 2.34, "work_to_part_before_sides_relax_J_per_m2": 2.88, "work_to_part_by_PET_MAD_J_per_m2": 2.17, "given_back_as_sides_relax_J_per_m2": {"film": 0.31, "ceramic": 0.23}, "contact_angle_degrees": 0, "metal_surface_energy_J_per_m2": 1.09, "ceramic_surface_energy_mean_of_both_faces_J_per_m2": 2.78, "first_layer_above_highest_ceramic_atom_angstrom": 2.31, "first_layer_to_nearest_ceramic_atom": {"Ag–Ta": {"least_angstrom": 2.78, "mean_angstrom": 2.88, "film_atoms": 7, "film_atoms_near_the_least": 7, "near_means_within_angstrom": 0.35}, "Ag–N": {"least_angstrom": 2.71, "mean_angstrom": 3.28, "film_atoms": 7, "film_atoms_near_the_least": 2, "near_means_within_angstrom": 0.35}, "Mg–Ta": {"least_angstrom": 2.93, "mean_angstrom": 2.99, "film_atoms": 7, "film_atoms_near_the_least": 7, "near_means_within_angstrom": 0.35}, "Mg–N": {"least_angstrom": 2.32, "mean_angstrom": 3.29, "film_atoms": 7, "film_atoms_near_the_least": 2, "near_means_within_angstrom": 0.35}}, "in_the_top_angstrom_of_a_cell_of_the_bare_face": "2 N and 6 Ta", "area_angstrom2": 102.1, "film_principal_strains": [0.0487, -0.09], "angle_as_laid_between_film_shortest_in_plane_bond_and_face_shortest_repeat_degrees": 10.7, "k_mesh": [3, 2, 1], "crystals": ["Ta₂N is indexed in P-31m, with a = 5.279 Å, c = 4.921 Å, as DFT relaxed it. It started from the Materials Project's entry mp-1079438, which PET-MAD relaxed first.", "AgMg is indexed in Pm-3m, with a = 3.288 Å, as DFT relaxed it. It started from the Crystallography Open Database's entry 1509456, which PET-MAD relaxed first."], "structure_relaxed_by_PET_MAD": {"cell_angstrom": [[5.792, 7.075, 0.0], [-8.641, 7.075, 0.0], [0.0, 0.0, 28.599]], "elements": ["Ta", "Ta", "Ta", "Ta", "Ta", "Ta", "N", "N", "N", "N", "Ta", "Ta", "Ta", "Ta", "Ta", "Ta", "N", "N", "Ta", "Ta", "Ta", "Ta", "Ta", "Ta", "N", "N", "N", "N", "Ta", "Ta", "Ta", "Ta", "Ta", "Ta", "N", "N", "Ta", "Ta", "Ta", "Ta", "Ta", "Ta", "N", "N", "N", "N", "Ta", "Ta", "Ta", "Ta", "Ta", "Ta", "N", "N", "Ta", "Ta", "Ta", "Ta", "Ta", "Ta", "N", "N", "N", "N", "Ta", "Ta", "Ta", "Ta", "Ta", "Ta", "N", "N", "Mg", "Mg", "Mg", "Mg", "Mg", "Mg", "Mg", "Ag", "Ag", "Ag", "Ag", "Ag", "Ag", "Ag", "Mg", "Mg", "Mg", "Mg", "Mg", "Mg", "Mg", "Ag", "Ag", "Ag", "Ag", "Ag", "Ag", "Ag", "Mg", "Mg", "Mg", "Mg", "Mg", "Mg", "Mg", "Ag", "Ag", "Ag", "Ag", "Ag", "Ag", "Ag", "Mg", "Mg", "Mg", "Mg", "Mg", "Mg", "Mg", "Ag", "Ag", "Ag", "Ag", "Ag", "Ag", "Ag"], "positions_angstrom": [[-6.72, 5.473, 13.553], [0.55, 5.469, 13.69], [-1.3, 3.169, 13.584], [-2.912, 10.26, 13.613], [2.354, 7.876, 13.591], [-4.793, 7.726, 13.644], [-1.554, 5.234, 13.441], [-3.041, 12.376, 13.556], [0.267, 7.595, 13.519], [-6.88, 7.585, 13.452], [-0.002, 9.773, 13.335], [1.544, 2.64, 13.245], [-3.708, 5.012, 13.338], [3.461, 5.178, 13.272], [-0.349, 0.332, 13.222], [-1.816, 7.343, 13.194], [-1.884, 1.545, 12.331], [-3.326, 8.606, 12.334], [-3.399, 2.758, 11.351], [-4.796, 9.846, 11.343], [-1.471, 5.125, 11.286], [-2.903, 12.217, 11.305], [0.452, 7.508, 11.313], [-6.727, 7.5, 11.27], [0.25, 9.642, 11.186], [1.701, 2.572, 11.146], [-3.607, 4.898, 11.19], [3.604, 4.916, 11.155], [-3.8, 7.043, 10.958], [3.429, 7.073, 10.945], [-1.888, 9.388, 10.952], [-0.448, 2.319, 10.947], [-5.738, 4.692, 10.971], [1.478, 4.708, 10.966], [-7.214, 5.897, 9.961], [0.005, 5.91, 9.967], [-0.046, 0.038, 8.975], [-1.471, 7.113, 8.975], [0.46, 9.472, 8.974], [1.884, 2.397, 8.974], [-3.403, 4.754, 8.974], [3.814, 4.754, 8.974], [-3.608, 6.893, 8.788], [3.608, 6.893, 8.788], [-1.678, 9.251, 8.788], [-0.253, 2.177, 8.788], [-1.838, 11.378, 8.619], [-0.414, 4.303, 8.619], [-5.725, 6.631, 8.619], [1.492, 6.631, 8.619], [-2.381, 1.95, 8.574], [-3.805, 9.024, 8.574], [1.892, 10.266, 7.622], [-5.324, 10.266, 7.622], [-5.412, 4.431, 6.736], [1.805, 4.431, 6.736], [-3.42, 6.739, 6.606], [3.796, 6.739, 6.606], [-1.487, 9.098, 6.606], [-0.062, 2.023, 6.606], [-1.685, 11.241, 6.297], [-0.261, 4.166, 6.297], [-5.561, 6.509, 6.298], [1.656, 6.509, 6.298], [1.37, 8.58, 6.499], [-5.846, 8.58, 6.499], [-2.348, 4.039, 6.504], [-3.772, 11.113, 6.504], [-7.742, 6.339, 6.347], [-0.525, 6.339, 6.347], [5.266, 7.505, 5.5], [-1.951, 7.505, 5.5], [2.547, 6.327, 16.065], [0.697, 2.912, 16.055], [-3.118, 12.653, 15.834], [-0.337, 7.954, 15.8], [-2.029, 3.938, 16.324], [-3.644, 8.854, 16.153], [0.687, 12.251, 16.004], [1.707, 9.685, 15.726], [0.092, 5.444, 16.571], [4.401, 8.258, 15.853], [-1.364, 10.5, 16.006], [-2.703, 6.476, 15.93], [3.23, 3.526, 15.525], [-6.477, 7.59, 16.131], [3.072, 8.882, 18.358], [1.917, 4.773, 18.524], [0.522, 0.819, 18.386], [-0.087, 9.904, 18.385], [-1.538, 5.957, 18.567], [-3.508, 10.944, 18.375], [-4.673, 6.927, 18.446], [0.862, 7.326, 18.504], [-0.444, 3.384, 18.581], [4.119, 6.383, 18.407], [-2.375, 8.484, 18.505], [-3.732, 4.374, 18.445], [-5.792, 9.373, 18.278], [-1.189, 12.465, 18.268], [2.484, 6.881, 20.775], [1.236, 2.838, 20.775], [-2.861, 12.945, 20.775], [-0.813, 7.891, 20.775], [-2.061, 3.849, 20.775], [-4.109, 8.902, 20.775], [0.435, 11.934, 20.775], [1.459, 9.407, 20.775], [0.212, 5.365, 20.775], [4.756, 8.397, 20.775], [-1.837, 10.418, 20.775], [-3.085, 6.375, 20.775], [3.508, 4.354, 20.775], [-6.381, 7.386, 20.775], [3.108, 8.902, 23.099], [1.86, 4.859, 23.099], [0.612, 0.817, 23.099], [-0.189, 9.913, 23.099], [-1.437, 5.87, 23.099], [-3.485, 10.923, 23.099], [-4.733, 6.881, 23.099], [0.835, 7.386, 23.099], [-0.412, 3.343, 23.099], [4.132, 6.375, 23.099], [-2.461, 8.397, 23.099], [-3.709, 4.354, 23.099], [-5.757, 9.407, 23.099], [-1.213, 12.439, 23.099]]}, "structure_relaxed_by_DFT": {"cell_angstrom": [[5.792, 7.075, 0.0], [-8.641, 7.075, 0.0], [0.0, 0.0, 28.599]], "elements": ["Ta", "Ta", "Ta", "Ta", "Ta", "Ta", "N", "N", "N", "N", "Ta", "Ta", "Ta", "Ta", "Ta", "Ta", "N", "N", "Ta", "Ta", "Ta", "Ta", "Ta", "Ta", "N", "N", "N", "N", "Ta", "Ta", "Ta", "Ta", "Ta", "Ta", "N", "N", "Ta", "Ta", "Ta", "Ta", "Ta", "Ta", "N", "N", "N", "N", "Ta", "Ta", "Ta", "Ta", "Ta", "Ta", "N", "N", "Ta", "Ta", "Ta", "Ta", "Ta", "Ta", "N", "N", "N", "N", "Ta", "Ta", "Ta", "Ta", "Ta", "Ta", "N", "N", "Mg", "Mg", "Mg", "Mg", "Mg", "Mg", "Mg", "Ag", "Ag", "Ag", "Ag", "Ag", "Ag", "Ag", "Mg", "Mg", "Mg", "Mg", "Mg", "Mg", "Mg", "Ag", "Ag", "Ag", "Ag", "Ag", "Ag", "Ag", "Mg", "Mg", "Mg", "Mg", "Mg", "Mg", "Mg", "Ag", "Ag", "Ag", "Ag", "Ag", "Ag", "Ag", "Mg", "Mg", "Mg", "Mg", "Mg", "Mg", "Mg", "Ag", "Ag", "Ag", "Ag", "Ag", "Ag", "Ag"], "positions_angstrom": [[-6.736, 5.48, 13.518], [0.558, 5.495, 13.648], [-1.264, 3.206, 13.562], [-2.913, 10.272, 13.596], [2.344, 7.876, 13.56], [-4.808, 7.722, 13.618], [-1.578, 5.249, 13.406], [-3.075, 12.383, 13.531], [0.263, 7.621, 13.496], [-6.89, 7.62, 13.439], [0.027, 9.794, 13.312], [1.525, 2.65, 13.19], [-3.726, 5.03, 13.291], [3.462, 5.186, 13.211], [-0.351, 0.346, 13.232], [-1.811, 7.347, 13.192], [-1.893, 1.57, 12.359], [-3.331, 8.616, 12.36], [-3.396, 2.765, 11.318], [-4.791, 9.849, 11.308], [-1.464, 5.132, 11.264], [-2.895, 12.234, 11.287], [0.444, 7.498, 11.293], [-6.737, 7.499, 11.253], [0.262, 9.647, 11.181], [1.714, 2.571, 11.128], [-3.612, 4.896, 11.169], [3.61, 4.906, 11.142], [-3.815, 7.055, 10.956], [3.417, 7.084, 10.934], [-1.886, 9.415, 10.952], [-0.462, 2.336, 10.939], [-5.732, 4.688, 10.937], [1.487, 4.702, 10.919], [-7.204, 5.895, 9.959], [0.01, 5.905, 9.956], [-0.046, 0.038, 8.975], [-1.471, 7.113, 8.975], [0.46, 9.472, 8.974], [1.884, 2.397, 8.974], [-3.403, 4.754, 8.974], [3.814, 4.754, 8.974], [-3.608, 6.893, 8.788], [3.608, 6.893, 8.788], [-1.678, 9.251, 8.788], [-0.253, 2.177, 8.788], [-1.838, 11.378, 8.619], [-0.414, 4.303, 8.619], [-5.725, 6.631, 8.619], [1.492, 6.631, 8.619], [-2.381, 1.95, 8.574], [-3.805, 9.024, 8.574], [1.892, 10.266, 7.622], [-5.324, 10.266, 7.622], [-5.412, 4.431, 6.736], [1.805, 4.431, 6.736], [-3.42, 6.739, 6.606], [3.796, 6.739, 6.606], [-1.487, 9.098, 6.606], [-0.062, 2.023, 6.606], [-1.685, 11.241, 6.297], [-0.261, 4.166, 6.297], [-5.561, 6.509, 6.298], [1.656, 6.509, 6.298], [1.37, 8.58, 6.499], [-5.846, 8.58, 6.499], [-2.348, 4.039, 6.504], [-3.772, 11.113, 6.504], [-7.742, 6.339, 6.347], [-0.525, 6.339, 6.347], [5.266, 7.505, 5.5], [-1.951, 7.505, 5.5], [2.522, 6.313, 16.031], [0.675, 2.849, 16.023], [-3.102, 12.708, 15.833], [-0.413, 7.93, 15.787], [-2.105, 3.928, 16.293], [-3.711, 8.885, 16.134], [0.685, 12.15, 15.947], [1.672, 9.56, 15.746], [0.049, 5.397, 16.45], [4.37, 8.248, 15.79], [-1.4, 10.506, 15.978], [-2.794, 6.482, 15.859], [3.173, 3.574, 15.458], [-6.461, 7.501, 16.116], [3.059, 8.86, 18.308], [1.902, 4.717, 18.438], [0.493, 0.803, 18.333], [-0.079, 9.869, 18.319], [-1.557, 5.966, 18.493], [-3.523, 10.948, 18.322], [-4.672, 6.896, 18.382], [0.868, 7.268, 18.458], [-0.483, 3.379, 18.553], [4.085, 6.368, 18.416], [-2.394, 8.498, 18.47], [-3.741, 4.35, 18.453], [-5.79, 9.327, 18.236], [-1.185, 12.444, 18.267], [2.476, 6.875, 20.734], [1.228, 2.833, 20.734], [-2.869, 12.939, 20.734], [-0.821, 7.886, 20.734], [-2.069, 3.843, 20.734], [-4.117, 8.897, 20.734], [0.427, 11.929, 20.734], [1.451, 9.402, 20.734], [0.203, 5.359, 20.734], [4.748, 8.391, 20.734], [-1.845, 10.413, 20.734], [-3.093, 6.37, 20.734], [3.5, 4.349, 20.734], [-6.389, 7.381, 20.734], [3.1, 8.897, 23.058], [1.852, 4.854, 23.058], [0.604, 0.811, 23.058], [-0.197, 9.907, 23.058], [-1.445, 5.865, 23.058], [-3.493, 10.918, 23.058], [-4.741, 6.875, 23.058], [0.827, 7.381, 23.058], [-0.421, 3.338, 23.058], [4.124, 6.37, 23.058], [-2.469, 8.391, 23.058], [-3.717, 4.349, 23.058], [-5.765, 9.402, 23.058], [-1.221, 12.434, 23.058]]}, "work_of_adhesion_is_capped": "The calculated work to part is larger than the metal's own work of cohesion, so the work of adhesion is the latter. The work to part is the interface's, and a margin of under about 0.1 J/m² doesn't settle which would break first.", "run_times": ["search of a film's placings with PET-MAD (128 atoms): 94 s on 16 vCPUs (AMD EPYC).", "r²SCAN+rVV10 relaxation of a slab, 5 runs (56 to 128 atoms): 62 to 320 s each on 16 vCPUs (AMD EPYC, Intel Xeon)."]}